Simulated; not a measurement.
{"formula": "Ba2SrRuO6", "space_group": "I4/m", "property": "lattice thermal conductivity", "of": {"temperature_K": 600}, "method": {"name": "the phonons' Boltzmann equation with three-phonon, four-phonon and isotope scattering but none by electrons or spins, and wave-like tunnelling between branches, on forces from r²SCAN", "program": "The DFT code, phono3py 4.13 and FourPhonon 1.3, with our own scripts for the force constants", "known_error": "In our tests near 300 K, some in PBEsol, crystals that were too anharmonic for this method or had imaginary modes came out at 0.3 to 4 times the measured value."}, "notes": ["The crystal is taken as perfectly ordered, and any mixing of its elements on one kind of site, as in a solid solution, would usually lower the conductivity, and greatly if their masses differ widely.", "An element's sites are numbered in the order in which the structure lists them.", "The supercells' electrons are smeared by 0.2 eV, which weakens any anomaly that comes from the Fermi surface.", "Wavevectors q are in the reciprocal axes of the conventional cell.", "The remaining notes are on the crystal's structure and ground state.", "Without a U, r²SCAN can turn an insulating oxide or halide with moments into a metal.", "r²SCAN can give a metal moments that are too large, or that the real one lacks, and can choose the wrong order."], "caution": "Some of these results are doubtful; see the notes after them.", "values": {"conductivity_W_per_m_K": null}, "structure": {"cell": {"a": 5.974, "c": 8.695}, "sites": [["Ba", "4d", 0, 0.5, 0.25], ["Sr", "2a", 0, 0, 0], ["Ru", "2b", 0, 0, 0.5], ["O", "4e", 0, 0, 0.276], ["O", "8h", 0.2307, 0.3293, 0]], "relaxed_in": "r²SCAN", "starting_structure": "a guess, made by putting other elements into another crystal's structure, and relaxing or resizing it with learned potentials"}, "ground_state": {"method": "r²SCAN", "program": "dft", "energy_above_hull_meV_per_atom": 2, "magnetic_order": "ferromagnetic", "kind_of_order_is_decided_in_this_method": false}, "notes_on_the_results": {"notes": ["The conductivity isn't settled, since at 600 K the calculated widths of its phonons are on average 16.3% of their frequencies, counting none as over 100%, and we trust this perturbation theory only up to 8%. Without four-phonon scattering, whose calculated rates are unsure once they are so high, the mean width would be 9.6%. The fitted force constants give no imaginary phonon.", "The solution itself came to 0.77 W/(m K), as a mean over directions. That and the figures below may be far off, and count as no values. In our tests, crystals that were too anharmonic mostly came out at 0.4 to 0.9 times their measured conductivities, but CuI at 4 times. The force constants were fitted to the forces in 128 randomly displaced supercells, without the long-range forces of Born charges, which need a gap.", "By direction, the solution came to 0.77 W/(m K) in the plane of a and b, and 0.77 along c.", "The forces are those of the ferromagnetic state that was calculated, at 0 K. Heat that the spins carry is left out, and so is their scattering of phonons. That scattering would lower the lattice's part, above all where the spins are disordered. In r²SCAN the crystal has no gap, or one of under 0.1 eV. Heat that electrons carry, which is most of a good metal's, is left out, and so is their scattering of phonons. In our test, InAs, InSb and black phosphorus, whose calculated gaps are under 0.1 eV, came within 13% of their measured conductivities. Cu, TiC and θ-TaN came within 15% of the lattice's part in published calculations that have that scattering, but W was 4 times as high. Al was about 2 to 3.5 times as high as published even without it. TiN, HfN, TaC and NbC, which were checked for their high values, were 4 to 9 times as high as published lattice parts.", "The heat capacity is 2.54 MJ/(m³ K). In displacements as large as classical thermal motion's, the cubic forces are 23% of the harmonic ones. The strongest bonds set that figure, which says little of a loosely held atom. Over all the modes, most of which carry little heat, the phonons' widths are on average 16.3% of their frequencies, and would be 9.6% without four-phonon scattering. Four-phonon collisions make 38% of the scattering of those that carry the heat.", "Half of the heat is carried by phonons below 117 cm⁻¹, and nine tenths below 522, in a spectrum that reaches 735 and whose widest gap runs from 264 to 342. Half is carried by free paths of over 0.52 nm, in modes that hold 7.4% of the heat capacity. Half is carried by phonons that are faster than 2.0 km/s, and half by those that live longer than 0.32 ps. These medians follow whichever modes still carry the heat, so more scattering can raise them.", "By frequency, in steps of 100 cm⁻¹ from zero, the shares of the heat are 44, 28, 2, 9, 4, 6 and 4%, with 1% above 700. By branch, counted from the lowest at each wavevector, the first 6 carry 11, 20, 7, 2, 2 and 2%, and the other 24 together 56%.", "These are the 8 modes with the largest shares of the heat on this mesh of 810 wavevectors, each with its number of equivalent wavevectors, its frequency, speed and lifetime, and their joint share: branch 2 at q = (1/9, 0, 0), ×4, 21 cm⁻¹, 3.6 km/s, 6.6 ps, 6.0%; branch 2 at q = (1/9, 0, 1/5), ×8, 28 cm⁻¹, 3.2 km/s, 1.6 ps, 2.2%; branch 3 at q = (1/9, 0, 0), ×4, 31 cm⁻¹, 4.9 km/s, 1.0 ps, 1.7%; branch 2 at q = (1/9, 1/9, 1/5), ×8, 35 cm⁻¹, 2.6 km/s, 2.1 ps, 1.7%; branch 1 at q = (1/9, 0, 1/5), ×8, 23 cm⁻¹, 3.0 km/s, 1.4 ps, 1.7%; branch 3 at q = (1/9, 1/9, 0), ×4, 47 cm⁻¹, 4.5 km/s, 1.2 ps, 1.4%; branch 2 at q = (2/9, 0, 0), ×4, 39 cm⁻¹, 2.9 km/s, 3.2 ps, 1.4%; branch 3 at q = (0, 0, 1/5), ×2, 42 cm⁻¹, 4.8 km/s, 1.2 ps, 1.2%. The modes nearest Γ also stand for the longer waves that the mesh misses, so their shares, and those of the lowest frequencies, depend on the mesh. The four-phonon rates are sampled at random, so the lifetime and share of a mode that is scattered mostly that way can be far off.", "It would be 35% higher without four-phonon scattering, the same with one isotope of each element, and the same by relaxation times, which treat every collision as resisting the flow. Tunnelling between modes gives 58% of it, or 0.45 W/(m K), which is left out of the shares of the heat above. Our own correction for the longest sound waves, which phono3py's mesh samples poorly, gives 3% of the conductivity. In grains of 100 nm, whose walls scatter every phonon, it is 0.76 W/(m K), or 99% as much. That includes 0.45 W/(m K) of tunnelling, which was calculated again with the walls' scattering added to the modes' widths. Of the heat in those grains, tunnelling aside, half is carried below 120 cm⁻¹ and nine tenths below 526, and the lowest three branches carry 37%. Tunnelling isn't calculated again for the mean values without four-phonon scattering and with one isotope of each element, but is held at 0.45 W/(m K).", "By the fitted force constants, the lowest optical mode at Γ is 52 cm⁻¹, with 74% of its kinetic energy on O (42% on O1 and 32% on O2) and 26% on Ba; and the lowest mode of the waves that double the cell, at q = (1/2, 0, 1/2), is 37 cm⁻¹, with 59% of its kinetic energy on Ba, 30% on O (24% on O2) and 11% on Sr. Under 40 cm⁻¹ the fit can be off by tens of cm⁻¹, and can hide a weak instability. A mode can be low because its atoms are heavy, so these shares needn't show which atom is held most loosely.", "At 600 K its phonons are strongly damped. Heat then also shifts their frequencies, which is left out, and can change the value by a third or more.", "A separate calculation of its harmonic spectrum, by frozen waves, found no imaginary mode at its own wavevectors.", "The remaining notes are on the crystal's structure and ground state.", "The magnetic order is undecided, since the lowest states are too close to rank with confidence.", "The Ru ions lie on a symmetry axis and, by a rough count from the net moment, may have their d level partly filled. Uniform strains that split it led to no clearly lower state, but no run started from a Jahn–Teller distortion that alternates from ion to ion. So r²SCAN could have missed a gap that needs such a distortion, or an order of the orbitals or charges.", "The ground state leaves out spin–orbit coupling, which is strong on Ru, and can change or remove the moments, and with them the order and any gap."]}, "run_times": {"this_property": ["Drawing of randomly displaced supercells: 2 s on 4 vCPUs (AMD EPYC).", "r²SCAN single point, 132 runs (spin-polarised): from 20 s (30 atoms, 32 k-points) to 1.9 min (50 atoms, 72 k-points) on 16 vCPUs (AMD EPYC), summing to 85 min.", "phono3py and FourPhonon, phonon Boltzmann transport with three-phonon scattering and randomly sampled four-phonon processes, after a fit of force constants to given forces (10 atoms, 810 three-phonon q-points): 6.4 min on 16 vCPUs (AMD EPYC).", "Together these used 24 vCPU-hours."]}}